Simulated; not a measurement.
{"title": "Dissociative adsorption, on Ru(0001), with a quarter layer of O in hcp hollows (2×2): Ru(dmbd)(CO)₃ dissociates at a C–H bond of one of the diene's methyls", "sort": "dissociative adsorption", "process": "Steps of this sort occur in chemical vapour and atomic layer deposition. These molecules and this surface are one of many combinations that were calculated for comparison, and need not be a working process.", "equation": "Ru(dmbd)(CO)₃ → C₉H₉O₃Ru* + H*", "notation": "A star marks what is bound to the surface. dmbd is 2,3-dimethylbutadiene and CO is carbonyl.", "surface": "Ru(0001), with a quarter layer of O in hcp hollows (2×2)", "molecules": ["Ru(dmbd)(CO)₃, tricarbonyl(2,3-dimethylbutadiene)ruthenium"], "series": [{"series": "on several surfaces: Ru(dmbd)(CO)₃ dissociates at a C–H bond of one of the diene's methyls", "what_changes": "the surface", "here": "Ru(0001), with a quarter layer of O in hcp hollows (2×2)"}], "method": {"slab": "The slab was cut from the bulk crystal, with 4 atomic layers. The lowest 2 are held at the bulk's places. The cell has r²SCAN+rVV10's own lattice constants. For this record DFT relaxed all but the 32 held atoms of the slab's 68 (Ru₆₄O₄), in a periodic cell of 10.79 by 10.79 Å at 120° (1.01 nm²) that is 27.5 Å high.", "dft": "Plane-wave PAW DFT in our DFT code, with a cutoff of 540 eV (around which the plane waves fade out), a 3×3 mesh of k-points shifted from Γ by 0.5 and 0.5 of a step, Gaussian smearing of 0.2 eV and a dipole correction. Each gas is one molecule in a box, at the same cutoff. Structures were converged on r²SCAN+rVV10's own forces, to 0.03 eV/Å unless a doubt says otherwise, by our optimiser, in which a learned potential only chooses the next point. Each energy is then a single point with a search for lower electronic states, magnetic ones included. The values in rev-vdW-DF2 and RPBE are such single points on r²SCAN+rVV10's structures, and not those methods' own minima or saddles. RPBE has no dispersion term, so can put a state that dispersion binds, as it does a large adsorbed molecule, far too high.", "search": "Paths were searched with the potential PET-MAD (PET-MAD-S 1.6, learned from r²SCAN without spin), with D3(BJ) added. From 8 choices of reacting atoms it relaxed 224 poses with the bonds half made, tried to climb from 32 of them to saddles, and drove the bonds from 20 other starts, and found 33 paths, repeats included. The choices were of these sorts: with the molecule's H brought to an O atom bonded to three Ru, and its C to a Ru atom bonded to nine Ru; with the molecule's H brought to an O atom bonded to three Ru, and its C to a Ru atom bonded to one O and nine Ru; over one Ru atom; with the molecule's H brought to a Ru atom bonded to one O and nine Ru, and its C to a Ru atom bonded to nine Ru; with the molecule's H brought to a Ru atom bonded to nine Ru, and its C to a Ru atom bonded to one O and nine Ru; with the molecule's H brought to a Ru atom bonded to one O and nine Ru, and its C to a Ru atom bonded to one O and nine Ru. A second learned potential made 187 further searches for saddles and relaxed 200 poses of the adsorbed gas. 7 of the lowest paths were then tried in DFT. The record gives one that runs downhill from the gas if there is one, and otherwise the lowest, preferring those without side reactions. Each saddle has a negative curvature in DFT, and was followed down on both sides. A lower path, or another reaction altogether, may exist. Any barrier between the gas and the path's start wasn't searched for in DFT.", "zero_point_terms": "They are harmonic, from the vibrations of 6 atoms at and around the reacting bonds, with all the others held. Each is for r²SCAN+rVV10's own states, and needn't suit a method whose value is between others. None is given for a value whose free molecule isn't wholly among those atoms.", "warnings": "The optimiser's points go through the program's interface for dynamics, which can warn of a trajectory's energy whenever the search jumps to an unrelated structure. A real change of electronic state at a given structure shows against its single point, and is then listed as a doubt."}, "known_errors": ["This sort of step missed our check against measurements. Against 10 barriers from the gas to the dissociation of H₂, CH₄ and NH₃ on elemental metals, derived from experiments, r²SCAN+rVV10 was off by 0.34 eV on average (55% of their mean size), and too low in 9. Of 24 differences over 0.3 eV between those cases, r²SCAN+rVV10 had the right sign in 24, and was off by 0.26 eV (35%) on average. Most of the references are for a rigid face, where ours relaxes. That of H₂ on Ru is on the way in from the gas, where ours is a later saddle. No precursor was checked.", "In 97 random steps of this kind, searched with one potential, a second search with twice the tries found a path more than 0.1 eV lower, or one with no barrier, in 16, where barriers averaged 0.9 eV. Three slower ones hadn't ended, and neither search can find a mechanism that wasn't among its routes.", "On our structures, mostly of non-metals, VASP's single points repeated 133 of r²SCAN+rVV10's barriers to 0.008 eV on average (1% of their mean size), and 159 reaction energies to 0.012 eV (1%). A finer k-mesh moved such values by under 0.01 eV on average (under 1%), and by 0.17 eV at most.", "Energies are electronic ones, extrapolated to no smearing, with no zero-point, thermal or entropy terms and no spin–orbit coupling. They hold for this slab and coverage, and the slab's size wasn't varied for this case."], "doubts": ["Some of these results are doubtful; see the notes after them."], "reacting_bonds": {"site_and_mechanism": "over one Ru atom", "bonds_to_break": ["H78–C72"], "pairs_that_the_search_drew_together": ["H78–Ru64", "C72–Ru64"]}, "outcome": "One saddle was found on the path.", "values": [{"quantity": "barrier", "definition": "The energy of the saddle less that of the adsorbed complex. The path itself starts 0.92 eV above the latter, and no barrier between those two was calculated.", "eV": {"r²SCAN+rVV10": 1.88, "rev-vdW-DF2": 1.78, "RPBE": 2.03}, "agreement": "The slab's 2 methods with dispersion span 0.10 eV, or 5% of r²SCAN+rVV10's value.", "zero_point_term_to_add_eV": {"r²SCAN+rVV10": -0.19}}, {"quantity": "saddle's energy from the gas", "definition": "The energy of the saddle less that of the reactants apart. It's negative where the saddle lies below the gas's level.", "eV": {"r²SCAN+rVV10": -1.85, "rev-vdW-DF2": -1.31, "RPBE": 1.76}, "agreement": "The slab's 2 methods with dispersion agree on the sign, and span 0.54 eV, or 29% of r²SCAN+rVV10's value. RPBE, without dispersion, has the opposite sign to r²SCAN+rVV10."}, {"quantity": "reverse barrier", "definition": "The energy of the saddle less that of the path's end.", "eV": {"r²SCAN+rVV10": 0.28, "rev-vdW-DF2": 0.25, "RPBE": 0.22}, "agreement": "The slab's 2 methods with dispersion span 0.03 eV, or 11% of r²SCAN+rVV10's value.", "zero_point_term_to_add_eV": {"r²SCAN+rVV10": -0.05}}, {"quantity": "adsorption energy", "definition": "The energy of the adsorbed complex less that of the reactants apart. It's negative where the gas binds, before it reacts. Only places near the reacting sites were searched.", "eV": {"r²SCAN+rVV10": -3.73, "rev-vdW-DF2": -3.09, "RPBE": -0.27}, "agreement": "The slab's 2 methods with dispersion agree on the sign, and span 0.64 eV, or 17% of r²SCAN+rVV10's value. RPBE, without dispersion, has the same sign as r²SCAN+rVV10."}, {"quantity": "reaction energy", "definition": "The energy of the path's end less that of the reactants apart. It's negative where the step releases energy. The product is the minimum in which this path ends, and may not be the lowest.", "eV": {"r²SCAN+rVV10": -2.13, "rev-vdW-DF2": -1.57, "RPBE": 1.54}, "agreement": "The slab's 2 methods with dispersion agree on the sign, and span 0.56 eV, or 26% of r²SCAN+rVV10's value. RPBE, without dispersion, has the opposite sign to r²SCAN+rVV10."}], "rate_constants": {"about": "log₁₀ of rates in s⁻¹ over one saddle at one site, by harmonic transition-state theory. Each takes its method's energies, and r²SCAN+rVV10's quantum vibrations of the atoms that the zero-point terms cover, with those under 50 cm⁻¹ raised to that. The spread is that of the methods with dispersion. It isn't the whole error, since tunnelling, other paths, anharmonic motion and the other atoms' entropy are left out. None is given where a barrier is too low for the theory, or from a molecule that the method binds by under 3kT. They haven't been checked against measurements, and aren't rates of growth or etching.", "tables": [{"of": "From the adsorbed complex over the saddle. The molecule can desorb instead, so this doesn't rank gases by how readily they react.", "rates": [{"celsius": 100, "log10_per_second": {"r²SCAN+rVV10": -10.1, "rev-vdW-DF2": -8.8, "RPBE": -12.2}, "spread_in_decades": 1.3}, {"celsius": 200, "log10_per_second": {"r²SCAN+rVV10": -5.2, "rev-vdW-DF2": -4.2, "RPBE": -6.8}, "spread_in_decades": 1.0}, {"celsius": 300, "log10_per_second": {"r²SCAN+rVV10": -2.0, "rev-vdW-DF2": -1.1, "RPBE": -3.4}, "spread_in_decades": 0.9}, {"celsius": 400, "log10_per_second": {"r²SCAN+rVV10": 0.2, "rev-vdW-DF2": 1.0, "RPBE": -0.9}, "spread_in_decades": 0.8}]}, {"of": "Backwards from the path's end over the saddle.", "rates": [{"celsius": 100, "log10_per_second": {"r²SCAN+rVV10": 9.9, "rev-vdW-DF2": 10.2, "RPBE": 10.7}, "spread_in_decades": 0.3}, {"celsius": 200, "log10_per_second": {"r²SCAN+rVV10": 10.6, "rev-vdW-DF2": 10.9, "RPBE": 11.3}, "spread_in_decades": 0.3}, {"celsius": 300, "log10_per_second": {"r²SCAN+rVV10": 11.1, "rev-vdW-DF2": 11.3, "RPBE": 11.7}, "spread_in_decades": 0.2}, {"celsius": 400, "log10_per_second": {"r²SCAN+rVV10": 11.5, "rev-vdW-DF2": 11.7, "RPBE": 11.9}, "spread_in_decades": 0.2}]}]}, "notes": ["A separate search over sites and conformers found no product of this equation alone that lies more than 0.05 eV below this path's."], "states": {"about": "All of these are r²SCAN+rVV10's, unless a key names another method. An atom's number is its place in the cell, and a bonded neighbour is any atom within about 1.3 times the sum of the covalent radii, which at a saddle can be a mere contact. Energies count from the surface before the step, with any arriving gas far away. An imaginary wavenumber is from DFT's curvature along a direction that the optimiser's model gave, so its size is a lower limit. Stiff vibrations are the harmonic ones above 1300 cm⁻¹, of the atoms around the reacting bonds alone. Where a molecule has no bound empty level, its LUMO is a state of its box. A d band's centre is taken from 10 eV below the Fermi level to 5 eV above. The dipole is the whole cell's, and is positive where its positive end is on top.", "in_order": [{"state": "the surface before the step", "is": "a minimum", "bonded_neighbours_Å": {"Ru64": "9 Ru at 2.55 to 2.70"}, "bader_charges_e": {"Ru64": -0.01}, "work_function_eV": 5.29, "d_band_centres_from_the_fermi_level_eV": {"Ru64": -1.7}, "dipole_e_Å": -0.09}, {"state": "the arriving gas", "is": "a molecule of RuC₉H₁₀O₃", "lengths_Å": {"H78–C72": 1.09}, "stiff_vibrations_per_cm": [1401, 1480, 1483, 3020, 3091, 3124], "bonded_neighbours_Å": {"C72": "H79 1.09, H78 1.09, H80 1.09, C71 1.50", "H78": "C72 1.09"}, "bader_charges_e": {"C72": 0.05, "H78": 0.01}, "homo_lumo_gap_eV": {"r²SCAN+rVV10": 4.22}}, {"state": "the adsorbed complex", "is": "a minimum off the path, the lowest that was found with the gas whole, which may lie at another site", "energy_eV": -3.73, "lengths_Å": {"H78–C72": 1.09, "C86–Ru64": 2.17, "C88–Ru56": 2.17}, "stiff_vibrations_per_cm": [1401, 1473, 1484, 3019, 3091, 3146], "bonded_neighbours_Å": {"Ru56": "O89 2.14, C88 2.17, 9 Ru at 2.55 to 2.75", "Ru64": "O87 2.14, C86 2.17, 9 Ru at 2.55 to 2.75", "C72": "H78 1.09, H79 1.09, H80 1.09, C71 1.50", "H78": "C72 1.09", "C86": "O87 1.24, Ru69 2.00, Ru64 2.17, Ru52 2.19, Ru49 2.22", "C88": "O89 1.24, Ru69 2.00, Ru56 2.17, Ru52 2.19, Ru53 2.23"}, "bader_charges_e": {"Ru56": 0.21, "Ru64": 0.21, "C72": 0.05, "H78": 0.03, "C86": 0.44, "C88": 0.45, "sum over the atoms from the gas": -1.21}, "work_function_eV": 4.19, "dipole_e_Å": 0.51, "other_bonds_since_the_reactants": "Ru49–Ru69, Ru49–C86, Ru49–C90, Ru52–Ru69, Ru52–C86, Ru52–C88, Ru53–Ru69, Ru53–C88 and 7 more formed"}, {"state": "the path's start", "is": "a minimum", "energy_eV": -2.81, "lengths_Å": {"H78–C72": 1.09, "H78–Ru64": 3.97, "C72–Ru64": 3.66}, "other_bonds_since_the_reactants": "Ru54–C88, Ru54–O89, Ru58–Ru69, Ru58–C86, Ru58–C88, Ru59–Ru69, Ru59–C88, Ru62–C86 and 3 more formed"}, {"state": "the saddle", "is": "a saddle", "energy_eV": -1.85, "lengths_Å": {"H78–C72": 1.6, "H78–Ru64": 1.71, "C72–Ru64": 2.44}, "imaginary_wavenumber_per_cm": 859, "stiff_vibrations_per_cm": [1438, 1599, 3053, 3155], "bonded_neighbours_Å": {"Ru64": "H78 1.71, C72 2.44, 9 Ru at 2.64 to 2.74", "C72": "H79 1.08, H80 1.09, C71 1.47, Ru64 2.44", "H78": "Ru64 1.71, Ru52 1.99"}, "bader_charges_e": {"Ru64": 0.09, "C72": -0.15, "H78": -0.06, "sum over the atoms from the gas": -0.87}, "work_function_eV": 4.13, "dipole_e_Å": 0.55, "other_bonds_since_the_reactants": "Ru52–H78, Ru54–C88, Ru54–O89, Ru58–Ru69, Ru58–C86, Ru58–C88, Ru59–Ru69, Ru59–C88 and 4 more formed"}, {"state": "the path's end", "is": "a minimum", "energy_eV": -2.13, "lengths_Å": {"H78–C72": 2.32, "H78–Ru64": 1.81, "C72–Ru64": 2.26}, "stiff_vibrations_per_cm": [1319, 1452, 3041, 3106], "bonded_neighbours_Å": {"Ru64": "H78 1.81, C72 2.26, 9 Ru at 2.65 to 2.80", "C72": "H80 1.09, H79 1.09, C71 1.47, Ru64 2.26", "H78": "Ru64 1.81, Ru52 1.81, Ru49 1.87"}, "bader_charges_e": {"Ru64": 0.17, "C72": -0.16, "H78": -0.21, "sum over the atoms from the gas": -1.08}, "work_function_eV": 4.21, "dipole_e_Å": 0.5, "other_bonds_since_the_reactants": "Ru49–H78, Ru52–H78, Ru54–C88, Ru54–O89, Ru58–Ru69, Ru58–C86, Ru58–C88, Ru59–Ru69 and 5 more formed"}]}, "structures": {"about": "Positions in Å of the reacting groups and the atoms that hold them, with the vacuum along +z. The slab is periodic in its plane, so two bonded atoms may be printed a cell apart. The minima and saddles are r²SCAN+rVV10's.", "the path's start": "Ru49 6.81 10.07 12.35; Ru52 8.09 7.88 12.35; Ru54 2.66 3.10 12.27; Ru58 5.39 3.15 12.57; Ru59 4.06 5.46 12.49; Ru62 8.12 3.10 12.27; Ru63 6.72 5.46 12.50; Ru64 5.39 7.77 12.28; Ru69 5.39 4.69 14.93; C70 6.78 5.43 16.54; C71 6.05 6.57 16.12; C72 6.73 7.82 15.69; C73 4.61 6.50 16.16; C74 3.78 7.68 15.80; C75 4.02 5.30 16.62; H76 7.84 5.41 16.31; H77 6.49 4.89 17.43; H78 7.78 7.64 15.45; H79 6.26 8.32 14.84; H80 6.69 8.53 16.53; H81 4.11 8.20 14.89; H82 3.85 8.41 16.62; H83 2.73 7.41 15.67; H84 2.96 5.17 16.46; H85 4.42 4.79 17.49; C86 6.97 3.92 13.93; O87 7.98 3.35 14.38; C88 3.81 3.91 13.94; O89 2.80 3.34 14.38; C90 5.44 3.12 15.97; O91 5.47 2.18 16.62", "the saddle": "Ru49 6.82 10.10 12.35; Ru52 8.13 7.87 12.35; Ru54 2.65 3.09 12.27; Ru58 5.38 3.13 12.57; Ru59 4.06 5.44 12.47; Ru62 8.12 3.10 12.27; Ru63 6.71 5.45 12.48; Ru64 5.39 7.77 12.41; Ru69 5.34 4.75 14.88; C70 6.62 6.13 16.07; C71 5.51 6.92 15.63; C72 5.66 8.14 14.81; C73 4.21 6.47 16.04; C74 2.98 7.30 15.91; C75 4.13 5.23 16.72; H76 7.59 6.34 15.65; H77 6.62 5.76 17.09; H78 6.58 8.33 13.51; H79 4.79 8.79 14.85; H80 6.53 8.71 15.15; H81 2.98 7.99 15.07; H82 2.92 7.90 16.83; H83 2.08 6.69 15.86; H84 3.14 4.80 16.83; H85 4.81 5.01 17.53; C86 6.93 3.94 13.91; O87 7.95 3.38 14.37; C88 3.79 3.85 13.98; O89 2.77 3.29 14.41; C90 5.69 3.31 16.06; O91 5.88 2.43 16.76", "the path's end": "Ru49 6.82 10.11 12.36; Ru52 8.13 7.86 12.36; Ru54 2.65 3.09 12.28; Ru58 5.37 3.12 12.58; Ru59 4.08 5.43 12.44; Ru62 8.12 3.10 12.26; Ru63 6.71 5.46 12.50; Ru64 5.34 7.77 12.46; Ru69 5.33 4.70 14.89; C70 6.37 6.40 15.91; C71 5.08 6.91 15.56; C72 4.90 8.06 14.65; C73 3.96 6.19 16.11; C74 2.53 6.63 16.08; C75 4.24 5.01 16.84; H76 7.23 6.80 15.40; H77 6.55 6.09 16.93; H78 6.74 8.51 13.33; H79 3.88 8.44 14.71; H80 5.57 8.86 14.94; H81 2.32 7.47 15.43; H82 2.27 6.91 17.11; H83 1.87 5.80 15.80; H84 3.40 4.37 17.08; H85 5.03 5.00 17.58; C86 6.93 3.96 13.92; O87 7.96 3.39 14.35; C88 3.79 3.80 14.01; O89 2.76 3.27 14.42; C90 5.86 3.33 16.08; O91 6.14 2.46 16.77"}, "notes_on_the_results": {"doubts": ["The path's start lies 0.92 eV above the adsorbed complex. No path up to it was converged, so a higher saddle may lie there. Or a much easier way may start from that complex."]}, "run_times": ["search for the step's paths with the learned potential PET-MAD and D3(BJ) (91 atoms): 2,953 s on 16 vCPUs (AMD EPYC).", "first guesses at the step's saddles with the learned potential PET-MAD and D3(BJ) (91 atoms): 208 s on 16 vCPUs (Intel Xeon).", "searches for saddles and their ends with a learned potential, and not DFT, 3 runs (91 atoms): 14 to 93 s each on one shared H100.", "turning groups about their bonds, with no energies: 6 s on 4 vCPUs (Intel Xeon).", "relaxations with a learned potential, and not DFT, 2 runs (91 atoms): 55 to 64 s each on one shared H100.", "checks of the proposed structures with the learned potential PET-MAD and D3(BJ), 2 runs (91 atoms): 49 to 240 s each on 8 vCPUs (AMD EPYC).", "r²SCAN+rVV10 relaxation in our DFT code, with the learned potential PET-MAD choosing the steps, 6 runs (68 to 91 atoms): 107 to 525 s each on 16 vCPUs (AMD EPYC, Intel Xeon).", "r²SCAN+rVV10 single point in our DFT code, with a search for lower electronic states, 9 runs (68 to 91 atoms): 713 to 1,879 s each on 16 vCPUs (AMD EPYC, Intel Xeon).", "r²SCAN+rVV10 relaxation of a molecule in our DFT code, with the learned potential PET-MAD choosing the steps (23 atoms): 62 s on 16 vCPUs (AMD EPYC).", "r²SCAN+rVV10 single point of a molecule in our DFT code, with a search for lower electronic states (23 atoms): 45 s on 16 vCPUs (AMD EPYC).", "r²SCAN+rVV10 search for saddles and their ends in our DFT code, with the learned potential PET-MAD choosing the steps (91 atoms): 6,755 s on 16 vCPUs (AMD EPYC).", "search for the lowest product with the learned potential PET-MAD and D3(BJ) (91 atoms): 532 s on 16 vCPUs (AMD EPYC).", "rev-vdW-DF2 single point of a molecule in our DFT code, with a search for lower electronic states (23 atoms): 27 s on 16 vCPUs (AMD EPYC).", "RPBE single point of a molecule in our DFT code, with a search for lower electronic states (23 atoms): 22 s on 16 vCPUs (AMD EPYC).", "rev-vdW-DF2 single point in our DFT code, with a search for lower electronic states (68 atoms): 305 s on 16 vCPUs (AMD EPYC).", "RPBE single point in our DFT code, with a search for lower electronic states (68 atoms): 288 s on 16 vCPUs (AMD EPYC).", "rev-vdW-DF2 single points on 3 structures in our DFT code, with a search for lower electronic states (91 atoms): 2,251 s on 16 vCPUs (AMD EPYC).", "RPBE single points on 3 structures in our DFT code, with a search for lower electronic states (91 atoms): 2,048 s on 16 vCPUs (Intel Xeon).", "r²SCAN+rVV10 force constants by finite differences in our DFT code, 5 runs (23 to 91 atoms): 173 to 1,600 s each on 16 vCPUs (AMD EPYC)."]}